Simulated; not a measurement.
{"formula": "Ti2NiAl", "space_group": "P4/mmm", "property": "relaxed structure and formation energy", "method": {"name": "r²SCAN", "program": "dft", "known_error": "On magnetic metals in our tests, it missed measured formation enthalpies by 0.08 eV per atom and volumes by 2% on average. Its competing phases and elements may have used any of our builds. Put on one zero, their energies agreed within 0.13 meV per atom in nine of ten, but about one magnetic run in fifty ended in another state."}, "notes": ["A learned potential took the relaxation's first steps, and DFT finished it. No distortion of lower symmetry was looked for, except any that an order of spins or orbitals brings, so the crystal may be unstable against one.", "The hull is built from a list of measured and predicted phases of these elements, in the same method. Most of those were relaxed by a learned potential and then loosely by DFT, which in a few left the potential's cell as it was.", "In our tests the cohesive energies of 22 transition metals missed by 0.4 eV per atom on average, and a compound carries its elements' errors in proportion.", "The states at the Fermi level are averaged over about 0.1 eV.", "The formation energy is relative to ω-Ti (lower in r²SCAN than its usual form), ferromagnetic fcc Ni and fcc Al.", "r²SCAN can give a metal moments that are too large, or that the real one lacks, and can choose the wrong order."], "caution": "Some of these results are doubtful; see the notes after them.", "structure": {"cell": {"a": 2.765, "c": 7.705}, "sites": [["Ti", "2g", 0, 0, 0.2255], ["Ni", "1c", 0.5, 0.5, 0], ["Al", "1d", 0.5, 0.5, 0.5]], "relaxed_in": "r²SCAN", "before_relaxation": {"source": "a calculated one from the Alexandria database", "space_group": "P4/mmm", "cell": {"a": 2.829, "c": 7.421}, "sites": [["Ti", "2g", 0, 0, 0.2279], ["Ni", "1c", 0.5, 0.5, 0], ["Al", "1d", 0.5, 0.5, 0.5]]}}, "values": {"formation_energy_eV_per_atom": -0.38, "energy_above_hull_meV_per_atom": 86, "cohesive_energy_eV_per_atom": 4.78, "band_gap_eV": 0.0, "states_at_fermi_level_per_eV_per_atom": 0.61, "unenhanced_sommerfeld_coefficient_mJ_per_K2_per_mol_of_atoms": 1.44, "density_g_per_cm3": 5.11, "volume_Å3_per_atom": 14.73, "magnetic_order": "ferrimagnetic", "kind_of_order_is_decided_in_this_method": false, "net_moment_μB_per_formula_unit": 0.16, "dimensions_of_bonding": 3, "is_polar": false, "nearest_neighbours_Å": {"Ti–Ni": 2.62, "Al–Al": 2.76}, "neighbours": {"Ti": "4 Ni at 2.62 Å, 4 Ti at 2.76 Å and 4 Al at 2.88 Å [cuboctahedron]", "Ni": "8 Ti at 2.62 Å and 4 Ni at 2.76 Å [cuboctahedron]", "Al": "4 Al at 2.76 Å and 8 Ti at 2.88 Å [cuboctahedron]"}, "shortest_distances_of_other_pairs_Å": {"Ni–Al": 3.85}, "lowest_mixture_of_other_formulas": [{"formula": "Ti3Al", "space_group": "P6_3/mmc", "share_of_atoms": 0.5, "formation_energy_eV_per_atom": -0.296, "structure_is_from": "the Materials Project"}, {"formula": "Ni2TiAl", "space_group": "Fm-3m", "share_of_atoms": 0.5, "formation_energy_eV_per_atom": -0.636, "structure_is_from": "the Materials Project"}], "energy_above_that_mixture_meV_per_atom": 86}, "notes_on_the_results": {"notes": ["Another structure of this formula, one from Alexandria in space group I4/mmm, lies 62 meV per atom below the crystal. That structure has a formation energy of −0.441 eV per atom and 14.6 Å³ per atom, and is listed with 8 atoms in its primitive cell. On its own mesh of k-points, that structure's gap is zero in r²SCAN.", "The magnetic order is undecided, since most of the net moment is that of Ni spins, alone or in chains or layers, on which the other spins' couplings largely cancel, and no order was obtained that differs only in that these alternate."]}, "run_times": {"relaxation_and_ground_state": ["The learned potential PET-OMat, first guess at the structure, which DFT may not use (4 atoms): 6 s on 4 vCPUs (AMD EPYC).", "r²SCAN single point, 18 runs: from 6 s (4 atoms, 144 k-points, spin-polarised) to 39 s (8 atoms, 300 k-points, spin-polarised, light settings) on 4 vCPUs (Intel Xeon), summing to 4.5 min.", "r²SCAN single point, 2 runs (8 atoms, spin-polarised): 10 s (400 k-points, light settings) and 19 s (1,734 k-points) on 16 vCPUs (Intel Xeon).", "r²SCAN relaxation, 2 runs (4 atoms, 845 k-points, spin-polarised): 38 s (9 steps) and 51 s (4 steps) on 4 vCPUs (Intel Xeon).", "r²SCAN relaxation, 3 runs (spin-polarised): from 18 s (8 atoms, 1,734 k-points, 5 steps) to 47 s (4 atoms, 3,468 k-points, 4 steps) on 16 vCPUs (Intel Xeon), summing to 89 s.", "r²SCAN single point with band energies (4 atoms, 3,468 k-points, bands at 333 k-points, spin-polarised): 22 s on 16 vCPUs (Intel Xeon).", "Together these used 62 vCPU-minutes."]}}